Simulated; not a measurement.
{"step": "RhCl(PF3)2* → RhCl(PF3)* + PF3*", "covered_by": "H*, 20 in the cell, or 11.2 a nm²", "face": "Rh(211)", "about": "Part of a network of reactions for the thermal atomic layer deposition of Rh on itself. The slab was cut from the crystal at rev-vdW-DF2's lattice (a = 3.811 Å), and is 8.4 Å thick, with its lowest 50% of atoms held. It has (111) terraces three atoms wide, between (100) steps. In rev-vdW-DF2's tests of this slab with Cl, CO and an adatom, a finer k-mesh than the energies' moved an energy of adsorption by up to 0.02 eV (1.3%), a wider cell (where the site was the same) by 0.006 eV (0.4%), and more held layers by 0.03 eV (1.7%), where the percentages are of those energies' mean size. The clean slab has no moment in rev-vdW-DF2, but r²SCAN+rVV10 has a magnetic state that is 2 meV an atom lower, which isn't used.", "method": "Plane-wave PAW DFT in our DFT code. rev-vdW-DF2 made the structures and vibrations, from starts that learned potentials proposed, and r²SCAN+rVV10, optB88-vdW and RPBE are single points on those structures. optB88-vdW is close kin to rev-vdW-DF2, so their agreement shows little. RPBE has no dispersion, so it binds large fragments too weakly, to the slab and to each other. A star marks what is adsorbed. Energies are electronic, with no zero-point energy unless they say so. PET-MAD ran with D3 dispersion. The slab is Rh120, with its lowest 60 atoms held, in a cell of 1.78 nm² by 25 Å, with a dipole correction. Its k-mesh is 2×2 shifted for structures and 2×2 shifted for energies, which are extrapolated from a Gaussian smearing of 0.2 eV. Each energy had a search for lower electronic states. rev-vdW-DF2's also tested for a magnet, and the other methods have spin only where it found one. In a bond or a structure the slab's atoms are marked (s) and the layer's (l), and z is from the slab's highest atom under the layer alone. Atoms count as bonded within 1.22 times the sum of their covalent radii plus 0.1 Å, and hollows of different stacking aren't told apart. Wavenumbers are with the slab held still, so by the reduced mass the stretch of a bond to one of its atoms is too low, by up to about half where that atom is much the lighter. The layer is held still too, so the stretch of a heavy atom's bond to one of its light atoms can be several times too low. The layer's copies are spectators, and whatever the equation names is added to them. Every structure has that same count, which stay whole on the slab but are arranged anew, and its energy is taken against the layer alone, as its own search arranged it, which needn't be the lowest way. What is added can squeeze the spectators into the rest of a small cell, which can cost more than on a wide face at this coverage. Only a metal atom that is added, bare or in a complex, may bond to spectators, and not if one of its ligands is their like. Any other bond to one counts as another species, and so as another step. Whether such a layer would form, or last at a process's temperature, isn't tested here. Each reactant and product is at its lowest found, in a cell of its own with the whole layer. But RhCl(PF3)2* was sought by landing the free molecule, so a lower form may lie behind a barrier. A path may pass through such a form, and the values still count from the given one.", "the_layer_alone_in_rev-vdW-DF2": {"copies_by_their_bonds": {"H to 2 Rh": 10, "H to 3 Rh": 10}}, "search": "The learned potential PET-MAD began 18 scans and 40 guesses with the bonds half made, tried tops in 64 further arrangements of the spectators, and refined the lowest. DFT tried 4 of its lowest paths, and a lower one may exist. Moves between sites, of the spectators too, are taken to be faster than the step.", "known_errors": ["Against 15 barriers of small molecules on Ru, Rh, Ir and NiAl, derived from measurements (three are those of functionals that match molecular beams, one of them RPBE), the mean absolute error was 0.41 eV (46% of the mean size) in rev-vdW-DF2, 0.50 (55%) in r²SCAN+rVV10, 0.35 (39%) in optB88-vdW and 0.16 (18%) in RPBE. On average rev-vdW-DF2 put the 7 from the gas 0.56 eV (77%) too low, the 5 splittings on the surface 0.29 eV (31%) too low and the 3 recombinations 0.28 eV (22%) too high. In rev-vdW-DF2, 29 differences between them of over 0.2 eV (0.87 on average) were 58% off, and 86% had the right sign. So rev-vdW-DF2 missed our pass mark (0.2 eV and 25%, with differences under 50% off and 85% right in sign). RPBE met it. Trends between faces are barely tested. No measured case had a halogen, a precursor or a large ligand, or was on Mo or a silicide.", "In all 26 whole reactions that were checked against tabulated enthalpies (of metal halides, carbonyls and RuO₄), all four methods put the way from the gaseous precursor to the film too far uphill, by a mean 1.6 to 1.9 eV a molecule (47% to 57% of the mean size). Their spread doesn't show this error, and how it's shared among the steps is unknown.", "That check is of clean faces. Among spectators only two values were checked, water's binding among O on Ru and CO's barrier to burning among O on Rh (with 0.44 of a layer, against the measured 0.5), and the mean absolute error was 0.18 eV (20% of the mean size) in rev-vdW-DF2, 0.33 (37%) in r²SCAN+rVV10, 0.18 (21%) in optB88-vdW and 0.27 (30%) in RPBE. These are too few for a pass.", "A lower arrangement may exist. A fragment that is no step's reactant has seldom had such a start.", "Of 161 random states and tops on covered faces, a search twice as long from another seed found one lower by over 0.1 eV for 29 (18%), by 1.12 eV at most, and only a higher one for 25. It found one for 1 of the 2 that had none.", "In 14 random cases with no spin in the narrower cells, VASP's r²SCAN+rVV10 gave the saddles' heights over their two ends within 0.008 eV of this program's on average (1.0% of their mean size), and 0.04 eV at worst."], "outcome": "The top is a saddle that was converged on DFT's forces, with a negative curvature along its mode. DFT relaxations from its two sides gave the structures before and after it. Those could stop at 0.05 eV/Å, so either may be a shelf and no true minimum. The Rh–P distance is already 3.20 Å in the minimum before this saddle, which is past what counts as a bond. ", "top_above_the_free_molecule_eV": {"covered": {"rev-vdW-DF2": -3.32, "r²SCAN+rVV10": -3.94, "optB88-vdW": -3.21, "RPBE": -1.18, "range": "2.76 eV, 95% of their mean size (0.73 eV without RPBE)", "signs": "agree"}}, "entrance": "PET-MAD pressed the molecule through the layer onto the slab and lifted it off in several ways, and DFT relaxed only the highest point of the lowest one or two, with the height of its centre held and springs that keep its bonds from stretching far, which can raise it. A point whose layer then moved by over 0.8 Å is passed over, so the easiest way in may be lower. It lay 3.7 Å from the slab, and at 0.79 eV against the free molecule in rev-vdW-DF2. It was still 2.2 Å above the layer there, so that energy probably comes from bending the molecule or rearranging the layer, which weren't told apart. It may be a real cost of getting ready to bind, or may be the search's.", "in_rev-vdW-DF2": {"apart": {}, "along_the_path": {"before": {"eV_against_the_top_on_the_structures_mesh": -0.13, "parting_Rh1–P4_Å": 3.2, "bonded": "Rh to 5 Rh; Cl to 3 Rh; P to 1 Rh"}, "top": {"eV_against_the_top_on_the_structures_mesh": 0.0, "parting_Rh1–P4_Å": 3.74, "bonded": "Rh to 5 Rh; Cl to 2 Rh; P to 2 Rh"}, "after": {"eV_against_the_top_on_the_structures_mesh": -0.07, "parting_Rh1–P4_Å": 4.27, "bonded": "Rh to 5 Rh; Cl to 2 Rh; P to 1 Rh"}}, "at_the_top": {"bonds_to_the_slab_Å": {"Rh1–Rh(s)": [2.6, 2.64, 2.66, 2.67, 2.75], "Cl2–Rh(s)": [2.51, 2.59], "P4–Rh(s)": [2.27, 2.48]}, "own_bonds_Å": {"Rh1–Cl2": 2.46, "F3–P4": 1.58, "P4–F5": 1.6, "P4–F6": 1.59, "Rh1–P8": 2.16, "F7–P8": 1.58, "P8–F9": 1.58, "P8–F10": 1.58}, "bader_charge_e": -0.25, "bader_charges_e": {"Rh1": 0.05, "Cl2": -0.36, "F3": -0.8, "P4": 2.36, "F5": -0.79, "F6": -0.78, "F7": -0.8, "P8": 2.44, "F9": -0.78, "F10": -0.79}, "work_function_eV": {"the_layer_alone": 5.7, "with_it": 5.75}, "wavenumbers_cm-1": "42i 27 35 38 44 59 89 100 119 124 138 152 178 182 187 189 221 263 314 338 345 370 477 490 741 767 808 816 825 827", "to_the_nearest_spectators_Å": ["P4–H(l) 2.71", "Rh1–H(l) 2.97", "P4–H(l) 3.01"], "structure_Å": "Rh1 0.00 0.00 0.82; Cl2 1.74 1.62 1.44; F3 -1.06 2.88 2.58; P4 -2.49 2.52 2.01; F5 -2.75 1.20 2.88; F6 -3.36 3.42 3.00; F7 0.55 -2.67 2.57; P8 -0.15 -1.25 2.57; F9 0.51 -0.70 3.90; F10 -1.53 -1.69 3.19; Rh(s) -0.21 1.37 -1.46; Rh(s) 0.33 -1.27 -1.47; Rh(s) 2.23 0.47 -0.74; Rh(s) -2.37 0.98 0.07; Rh(s) -1.81 -1.68 -0.02; Rh(s) 1.68 3.13 -0.67; Rh(s) -2.94 3.58 0.06; H(l) -2.65 5.03 0.98; H(l) 1.03 -2.56 -0.29; H(l) -4.16 0.57 0.44"}}, "notes": ["RhCl(PF3)2* has no energy on this layer, as no state was found in which both stay whole, with no bond between them that would count as another species.", "On the clean face's lowest proposed path DFT found no saddle, as it only falls towards the products, so there is no top to compare."], "run_times": ["a search for a fragment's layers with the learned potential PET-MAD (162 atoms): 3,652 s on 16 vCPUs (AMD EPYC).", "anneals by molecular dynamics, and relaxations with a learned potential, and not DFT (140 atoms): 106 s on one shared H100.", "relaxations with a learned potential, and not DFT (140 atoms): 1 s on one shared H100.", "rev-vdW-DF2 relaxation of a slab in our DFT code, 4 runs (140 atoms): 114 to 231 s each on 16 vCPUs (AMD EPYC).", "rev-vdW-DF2 single point on a slab in our DFT code, with a search for lower electronic states, 4 runs (140 to 150 atoms): 67 to 1,032 s each on 16 vCPUs (AMD EPYC, Intel Xeon).", "a search for a fragment's poses with the learned potential PET-MAD (130 atoms): 2,266 s on 16 vCPUs (AMD EPYC).", "a search for a step's saddles with the learned potential PET-MAD, 2 runs (130 to 150 atoms): 1,626 to 2,306 s each on 16 vCPUs (AMD EPYC, Intel Xeon).", "a search for a fragment's poses among spectators with the learned potential PET-MAD (150 atoms): 1,248 s on 16 vCPUs (AMD EPYC).", "rev-vdW-DF2 search for a saddle and its ends in our DFT code, with the learned potential PET-MAD choosing the steps, 4 runs (150 atoms): 919 to 13,086 s each on 16 vCPUs (AMD EPYC, Intel Xeon).", "r²SCAN+rVV10 single point on a slab in our DFT code, with a search for lower electronic states, 2 runs (140 to 150 atoms): 243 to 311 s each on 16 vCPUs (AMD EPYC, Intel Xeon).", "optB88-vdW single point on a slab in our DFT code, with a search for lower electronic states, 2 runs (140 to 150 atoms): 122 to 307 s each on 16 vCPUs (Intel Xeon).", "RPBE single point on a slab in our DFT code, with a search for lower electronic states, 2 runs (140 to 150 atoms): 78 to 112 s each on 16 vCPUs (AMD EPYC).", "rev-vdW-DF2 force constants of an adsorbate by finite differences in our DFT code, 2 runs (150 atoms): 3,799 to 5,360 s each on 16 vCPUs (Intel Xeon)."]}